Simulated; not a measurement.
{"formula": "HfRhIn", "space_group": "P-62m", "property": "magnetic ground state among collinear orders", "method": {"name": "r²SCAN", "program": "dft", "known_error": "On metals with no moment on V to Ni or in an f shell in our tests, it told rightly whether a magnet has a net moment or is an antiferromagnet in 4 of 7, gave moments to 7 of 18 that have no magnetic order, and made weak magnets' moments several times too large. Its competing phases and elements may have used any of our builds. Put on one zero, their energies agreed within 0.13 meV per atom in nine of ten, but about one magnetic run in fifty ended in another state."}, "notes": ["The moments are spins alone, and a site's is that within a sphere whose radius is about 0.4 of its atom's shortest bond.", "A label such as Rh1 counts that element's sites, in the structure's order.", "The polarisation is averaged over about 0.1 eV.", "The values leave out spin–orbit coupling."], "caution": "Some of these results are doubtful; see the notes after them.", "structure": {"cell": {"a": 7.636, "c": 3.28}, "sites": [["Hf", "3f", 0.3903, 0, 0], ["Rh", "1a", 0, 0, 0], ["Rh", "2d", "1/3", "2/3", 0.5], ["In", "3g", 0.7218, 0, 0.5]], "relaxed_in": "r²SCAN", "starting_structure": "a calculated one from the Alexandria database"}, "values": {"magnetic_order": "ferromagnetic", "kind_of_order_is_decided_in_this_method": false, "net_moment_μB_per_formula_unit": 0.08, "magnetisation_T": 0.018, "site_moments_μB": {"Rh1": 0.17, "Rh2": 0.04}, "spin_polarisation_at_fermi_level_percent": 4, "list_of_orders": [{"order": "parallel spins", "energy_meV_per_magnetic_atom": 0}, {"order": "spins opposed in 2/3 of the Rh1–Rh1 pairs at 7.64 Å", "energy_meV_per_magnetic_atom": 0.3}, {"order": "no moments", "energy_meV_per_magnetic_atom": 4.4}]}, "ground_state": {"method": "r²SCAN", "program": "dft", "energy_above_hull_meV_per_atom": 46}, "notes_on_the_results": {"notes": ["By their coarse meshes of k-points, the list's energies can be several meV off.", "The magnetic order is undecided, since the lowest states are too close to rank with confidence. The values are for one of them. DFT often gives a metal weak moments that the real one lacks, so this one's may not be real.", "This is the lowest state found from five collinear starts. The list's distances and energies, per magnetic atom, are from rougher runs with fewer k-points, on the structure relaxed from parallel spins. With the full k-points, and relaxed only where that promised a gain, the best other state lies 1.0 meV per magnetic atom higher. The atoms that count as magnetic here are 1/3 of the Rh."]}}